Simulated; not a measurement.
{"formula": "YVO4", "space_group": "I4_1/amd", "property": "a calculation that gave no result", "of": "the paramagnet's gap, local moments and mass enhancement, from its d electrons' repulsion", "method": {"name": "DFT+DMFT, starting from the crystal as relaxed in r²SCAN", "program": "Quantum ESPRESSO 7.5", "settings": {"double_counting": "following", "kelvin": 600, "anion_u": true}, "in_general": "Dynamical mean-field theory solves open d shells' density–density repulsion by quantum Monte Carlo, without magnetic order, spin–orbit coupling or correlations between atoms. It starts from DFT, with a fixed U lowering anions' p levels. U is from linear response (±0.5 eV), and J 70% of the atom's. Gaps are mostly within 1 eV of measurement (Fe₂O₃'s is nearly doubled), γ within about threefold. Some Mott insulators stay metallic. Its bands are r²SCAN's, or PBEsol's if that loop fails, lets a d count run away or loses a high spin. In our tests its gaps on r²SCAN's and PBEsol's bands differed by up to about 0.8 eV, either way. On r²SCAN's its γ was lower in 9 of 10 metals, typically by 15%, and so further below measurement in 8. On r²SCAN's bands over a third of the high-spin oxides of Mn, Fe and Co didn't settle, and so got no values. On PBEsol's, the fluoride MnF₂'s gap is 2 to 4 eV too narrow. Quantum ESPRESSO gives the bands and U. TRIQS gives the orbitals and lattice sums, and w2dynamics the Monte Carlo, which TRIQS repeats. Our own scripts run the loop, fit the self-energy, and derive gaps, masses and γ."}, "notes": ["Its times may leave out other runs that it had begun."], "structure": {"origin_choice": 2, "cell": {"a": 7.129, "c": 6.284}, "sites": [["Y", "4a", 0, 0.75, 0.125], ["V", "4b", 0, 0.25, 0.375], ["O", "16h", 0, 0.066, 0.2014]], "relaxed_in": "r²SCAN", "starting_structure": "a measured one from the Crystallography Open Database"}, "notes_on_the_results": {"notes": ["In PBEsol without spin, the d shell of V has under 0.25 states in the nearest 1.5 eV of the filled bands or of the empty ones. That is this method's cut-off, so it finds no open shell to correlate."]}, "run_times": {"this_calculation": ["Quantum ESPRESSO, PBEsol ground state with its orbital projections (12 atoms): 19 s on 16 vCPUs (AMD EPYC)."]}}